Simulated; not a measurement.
{"series": "Core levels after adsorption of compounds of Mo on bare Rh(111)", "what_changes": "the ligands", "about": "These values are gathered from the members' own records, and the series may have further members that aren't given here. A pair of members is compared in the methods that have both. The methods disagree on it if two put it in opposite orders, each by more than any stated margin, and it's otherwise too close to tell if one is within that margin. Signs are counted likewise. A percentage is null where the mean size is within the margin. Agreement between methods doesn't show that they're right.", "quantities": [{"quantity": "Mo 3d5/2 binding energy from the Fermi level, in eV", "methods_and_checks": ["Plane-wave PAW DFT in VASP 6.6.1, as the difference of total energies with and without a core hole, corrected on a surface for the hole's periodic images. Each functional takes the same structure, which r²SCAN+rVV10 in our DFT code relaxed, mostly from a learned potential's proposal. Each element's binding energies are tied to one measured line, so the functionals' agreement on their size shows little, and it's their changes between members that test them. The runs have a frozen core, and on our test molecules r²SCAN's 2p shifts of Al, Si, P and S were on average 6 to 7% larger than all-electron PySCF's, by up to 0.6 eV, and some metals' were off by as large a share or more. A small shift whose initial- and final-state parts nearly cancel can be off by a larger one. A member with unlike atoms of an element gives the sort that its note names. Unless the quantity names an element, that atom can be of another element from one member to the next, as the one that binds comes first. Outside metals each face has its own zero, its vacuum level, so a change of binding energy between faces includes that of their potentials, and spectra wouldn't show it as it stands. Members can differ in their site and coverage, and their own records have the known errors."], "members": [{"member": "MoO2Cl2", "note": "3d5/2 of Mo in MoO2Cl2, bonded to 2 O and 2 Cl, and to 2 Rh of the surface; its own record has a doubt; its sort is unchecked against measurements", "r²SCAN": 229.6, "RPBE": 229.43, "PBEsol": 229.4}, {"member": "MoOCl4", "note": "3d5/2 of Mo in MoOCl4, bonded to O and 4 Cl, and to Rh of the surface; its sort is unchecked against measurements", "r²SCAN": 229.12, "RPBE": 229.03, "PBEsol": 229.04}, {"member": "MoCl5", "note": "3d5/2 of Mo in MoCl5, bonded to 5 Cl, and to 3 Rh of the surface; its own record has a doubt; its sort is unchecked against measurements", "r²SCAN": 228.77, "RPBE": 228.6, "PBEsol": 228.58}, {"member": "MoF6", "note": "3d5/2 of Mo in MoF6, bonded to 6 F, and to Rh of the surface; its sort is unchecked against measurements", "r²SCAN": 230.87, "RPBE": 230.66, "PBEsol": 230.64}], "agreement": {"margin": 0.1, "all methods": {"on_each_member's_sign": {"agree": 4, "disagree": 0}, "on_each_pair's_order": {"agree": 6, "disagree": 0}}, "RPBE against r²SCAN": {"on_each_member's_sign": {"agree": 4, "disagree": 0}, "on_each_pair's_order": {"agree": 6, "disagree": 0}, "mean_difference": -0.16, "mean_absolute_difference_as_percent_of_the_mean_size": 0.1, "mean_absolute_difference_in_changes_between_members_as_percent_of_their_mean_size": 5.3}, "PBEsol against r²SCAN": {"on_each_member's_sign": {"agree": 4, "disagree": 0}, "on_each_pair's_order": {"agree": 6, "disagree": 0}, "mean_difference": -0.175, "mean_absolute_difference_as_percent_of_the_mean_size": 0.1, "mean_absolute_difference_in_changes_between_members_as_percent_of_their_mean_size": 6.8}}}, {"quantity": "shift of the named atom's line from the free molecule's, in eV", "methods_and_checks": ["Plane-wave PAW DFT in VASP 6.6.1, as the difference of total energies with and without a core hole, corrected on a surface for the hole's periodic images. Each functional takes the same structure, which r²SCAN+rVV10 in our DFT code relaxed, mostly from a learned potential's proposal. Each element's binding energies are tied to one measured line, so the functionals' agreement on their size shows little, and it's their changes between members that test them. The runs have a frozen core, and on our test molecules r²SCAN's 2p shifts of Al, Si, P and S were on average 6 to 7% larger than all-electron PySCF's, by up to 0.6 eV, and some metals' were off by as large a share or more. A small shift whose initial- and final-state parts nearly cancel can be off by a larger one. A member with unlike atoms of an element gives the sort that its note names. Unless the quantity names an element, that atom can be of another element from one member to the next, as the one that binds comes first. Outside metals each face has its own zero, its vacuum level, so a change of binding energy between faces includes that of their potentials, and spectra wouldn't show it as it stands. Members can differ in their site and coverage, and their own records have the known errors."], "members": [{"member": "MoO2Cl2", "note": "3d5/2 of Mo in MoO2Cl2, bonded to 2 O and 2 Cl, and to 2 Rh of the surface; counted from free MoO2Cl2's Mo bonded to 2 O and 2 Cl; its own record has a doubt; its sort is unchecked against measurements", "r²SCAN": -4.88, "RPBE": -4.75, "PBEsol": -4.46}, {"member": "MoOCl4", "note": "3d5/2 of Mo in MoOCl4, bonded to O and 4 Cl, and to Rh of the surface; counted from free MoOCl4's Mo bonded to O and 4 Cl; its sort is unchecked against measurements", "r²SCAN": -5.82, "RPBE": -5.55, "PBEsol": -5.21}, {"member": "MoF6", "note": "3d5/2 of Mo in MoF6, bonded to 6 F, and to Rh of the surface; counted from free MoF6's Mo bonded to 6 F; its sort is unchecked against measurements", "r²SCAN": -7.66, "RPBE": -7.29, "PBEsol": -6.98}], "agreement": {"margin": 0.1, "all methods": {"on_each_member's_sign": {"agree": 3, "disagree": 0}, "on_each_pair's_order": {"agree": 3, "disagree": 0}}, "RPBE against r²SCAN": {"on_each_member's_sign": {"agree": 3, "disagree": 0}, "on_each_pair's_order": {"agree": 3, "disagree": 0}, "mean_difference": 0.257, "mean_absolute_difference_as_percent_of_the_mean_size": 4.2, "mean_absolute_difference_in_changes_between_members_as_percent_of_their_mean_size": 8.6}, "PBEsol against r²SCAN": {"on_each_member's_sign": {"agree": 3, "disagree": 0}, "on_each_pair's_order": {"agree": 3, "disagree": 0}, "mean_difference": 0.57, "mean_absolute_difference_as_percent_of_the_mean_size": 9.3, "mean_absolute_difference_in_changes_between_members_as_percent_of_their_mean_size": 9.4}}}, {"quantity": "Cl 2p3/2 binding energy from the Fermi level, in eV", "methods_and_checks": ["Plane-wave PAW DFT in VASP 6.6.1, as the difference of total energies with and without a core hole, corrected on a surface for the hole's periodic images. Each functional takes the same structure, which r²SCAN+rVV10 in our DFT code relaxed, mostly from a learned potential's proposal. Each element's binding energies are tied to one measured line, so the functionals' agreement on their size shows little, and it's their changes between members that test them. The runs have a frozen core, and on our test molecules r²SCAN's 2p shifts of Al, Si, P and S were on average 6 to 7% larger than all-electron PySCF's, by up to 0.6 eV, and some metals' were off by as large a share or more. A small shift whose initial- and final-state parts nearly cancel can be off by a larger one. A member with unlike atoms of an element gives the sort that its note names. Unless the quantity names an element, that atom can be of another element from one member to the next, as the one that binds comes first. Outside metals each face has its own zero, its vacuum level, so a change of binding energy between faces includes that of their potentials, and spectra wouldn't show it as it stands. Members can differ in their site and coverage, and their own records have the known errors."], "members": [{"member": "MoO2Cl2", "note": "2p3/2 of Cl in MoO2Cl2, bonded to Mo, and to 2 Rh of the surface; its own record has a doubt; its sort is unchecked against measurements", "r²SCAN": 198.46, "RPBE": 198.53, "PBEsol": 198.58}, {"member": "MoOCl4", "note": "2p3/2 of Cl in MoOCl4, bonded to Mo, and to 2 Rh of the surface; its sort is unchecked against measurements", "r²SCAN": 198.83, "RPBE": 198.92, "PBEsol": 198.99}, {"member": "MoCl5", "note": "2p3/2 of Cl in MoCl5, bonded to Mo, and to 2 Rh of the surface; its own record has a doubt; its sort is unchecked against measurements", "r²SCAN": 198.59, "RPBE": 198.66, "PBEsol": 198.73}], "agreement": {"margin": 0.1, "all methods": {"on_each_member's_sign": {"agree": 3, "disagree": 0}, "on_each_pair's_order": {"agree": 3, "disagree": 0}}, "RPBE against r²SCAN": {"on_each_member's_sign": {"agree": 3, "disagree": 0}, "on_each_pair's_order": {"agree": 3, "disagree": 0}, "mean_difference": 0.0767, "mean_absolute_difference_as_percent_of_the_mean_size": 0.0, "mean_absolute_difference_in_changes_between_members_as_percent_of_their_mean_size": 5.4}, "PBEsol against r²SCAN": {"on_each_member's_sign": {"agree": 3, "disagree": 0}, "on_each_pair's_order": {"agree": 3, "disagree": 0}, "mean_difference": 0.14, "mean_absolute_difference_as_percent_of_the_mean_size": 0.1, "mean_absolute_difference_in_changes_between_members_as_percent_of_their_mean_size": 10.8}}}, {"quantity": "O 1s binding energy from the Fermi level, in eV", "methods_and_checks": ["Plane-wave PAW DFT in VASP 6.6.1, as the difference of total energies with and without a core hole, corrected on a surface for the hole's periodic images. Each functional takes the same structure, which r²SCAN+rVV10 in our DFT code relaxed, mostly from a learned potential's proposal. Each element's binding energies are tied to one measured line, so the functionals' agreement on their size shows little, and it's their changes between members that test them. The runs have a frozen core, and on our test molecules r²SCAN's 2p shifts of Al, Si, P and S were on average 6 to 7% larger than all-electron PySCF's, by up to 0.6 eV, and some metals' were off by as large a share or more. A small shift whose initial- and final-state parts nearly cancel can be off by a larger one. A member with unlike atoms of an element gives the sort that its note names. Unless the quantity names an element, that atom can be of another element from one member to the next, as the one that binds comes first. Outside metals each face has its own zero, its vacuum level, so a change of binding energy between faces includes that of their potentials, and spectra wouldn't show it as it stands. Members can differ in their site and coverage, and their own records have the known errors."], "members": [{"member": "MoO2Cl2", "note": "1s of O in MoO2Cl2, bonded to Mo, and to 2 Rh of the surface; its own record has a doubt; its sort is unchecked against measurements", "r²SCAN": 530.07, "RPBE": 530.15, "PBEsol": 530.36}, {"member": "MoOCl4", "note": "1s of O in MoOCl4, bonded to Mo; its own record has a doubt; its sort is unchecked against measurements", "r²SCAN": 529.99, "RPBE": 530.07, "PBEsol": 530.21}], "agreement": {"margin": 0.1, "all methods": {"on_each_member's_sign": {"agree": 2, "disagree": 0}, "on_each_pair's_order": {"agree": 0, "disagree": 0, "too_close_to_tell": 1}}, "RPBE against r²SCAN": {"on_each_member's_sign": {"agree": 2, "disagree": 0}, "on_each_pair's_order": {"agree": 0, "disagree": 0, "too_close_to_tell": 1}, "mean_difference": 0.08, "mean_absolute_difference_as_percent_of_the_mean_size": 0.0, "mean_absolute_difference_in_changes_between_members_as_percent_of_their_mean_size": null}, "PBEsol against r²SCAN": {"on_each_member's_sign": {"agree": 2, "disagree": 0}, "on_each_pair's_order": {"agree": 0, "disagree": 0, "too_close_to_tell": 1}, "mean_difference": 0.255, "mean_absolute_difference_as_percent_of_the_mean_size": 0.0, "mean_absolute_difference_in_changes_between_members_as_percent_of_their_mean_size": null}}}, {"quantity": "shift from the substrate's own line, of a surface atom that the species has changed, in eV", "methods_and_checks": ["Plane-wave PAW DFT in VASP 6.6.1, as the difference of total energies with and without a core hole, corrected on a surface for the hole's periodic images. Each functional takes the same structure, which r²SCAN+rVV10 in our DFT code relaxed, mostly from a learned potential's proposal. Each element's binding energies are tied to one measured line, so the functionals' agreement on their size shows little, and it's their changes between members that test them. The runs have a frozen core, and on our test molecules r²SCAN's 2p shifts of Al, Si, P and S were on average 6 to 7% larger than all-electron PySCF's, by up to 0.6 eV, and some metals' were off by as large a share or more. A small shift whose initial- and final-state parts nearly cancel can be off by a larger one. A member with unlike atoms of an element gives the sort that its note names. Unless the quantity names an element, that atom can be of another element from one member to the next, as the one that binds comes first. Outside metals each face has its own zero, its vacuum level, so a change of binding energy between faces includes that of their potentials, and spectra wouldn't show it as it stands. Members can differ in their site and coverage, and their own records have the known errors."], "members": [{"member": "MoO2Cl2", "note": "3d5/2 of surface Rh bonded to 9 Rh, and to O of the species; its own record has a doubt; its sort is unchecked against measurements", "r²SCAN": -0.23, "RPBE": -0.24, "PBEsol": -0.24}, {"member": "MoOCl4", "note": "3d5/2 of surface Rh bonded to 9 Rh, and to Cl of the species; its sort is unchecked against measurements", "r²SCAN": -0.36, "RPBE": -0.36, "PBEsol": -0.35}, {"member": "MoCl5", "note": "3d5/2 of surface Rh bonded to 9 Rh, and to Cl and Mo of the species; its own record has a doubt; its sort is unchecked against measurements", "r²SCAN": -0.16, "RPBE": -0.17, "PBEsol": -0.16}, {"member": "MoF6", "note": "3d5/2 of surface Rh bonded to 9 Rh, and to F of the species; its sort is unchecked against measurements", "r²SCAN": -0.3, "RPBE": -0.32, "PBEsol": -0.3}], "agreement": {"margin": 0.1, "all methods": {"on_each_member's_sign": {"agree": 4, "disagree": 0}, "on_each_pair's_order": {"agree": 3, "disagree": 0, "too_close_to_tell": 3}}, "RPBE against r²SCAN": {"on_each_member's_sign": {"agree": 4, "disagree": 0}, "on_each_pair's_order": {"agree": 3, "disagree": 0, "too_close_to_tell": 3}, "mean_difference": -0.01, "mean_absolute_difference_as_percent_of_the_mean_size": 3.8, "mean_absolute_difference_in_changes_between_members_as_percent_of_their_mean_size": 9.0}, "PBEsol against r²SCAN": {"on_each_member's_sign": {"agree": 4, "disagree": 0}, "on_each_pair's_order": {"agree": 3, "disagree": 0, "too_close_to_tell": 3}, "mean_difference": 0.0, "mean_absolute_difference_as_percent_of_the_mean_size": 1.9, "mean_absolute_difference_in_changes_between_members_as_percent_of_their_mean_size": 9.0}}}]}